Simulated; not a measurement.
{"formula": "CaV2O6", "space_group": "C2/m", "property": "shifts of the vibrations at Γ with pressure", "method": {"name": "harmonic modes at Γ, from force constants by perturbation theory in r²SCAN, in cells with 2% less and more volume, with the shape and atoms relaxed", "program": "The DFT code, with our own scripts for the modes and their slopes", "known_error": "In our tests on 14 insulators without moments, half of 62 measured slopes, all under 10 cm⁻¹ per GPa, were met within 0.4, and nine in ten within 1.1."}, "notes": ["A Grüneisen parameter is −d ln ν/d ln V, and a slope is that times the frequency over the bulk modulus, both at zero pressure and 0 K.", "In our tests, two codes' Grüneisen parameters differed by up to 0.15 for lines above 170 cm⁻¹, and mostly by up to 0.4 for those from 90 to 150, and none under 90 was compared. For a line near 90 cm⁻¹ that pressure softens fast, they were −5.9 and −4.4.", "Polar modes are taken at their transverse frequencies.", "The cell's angles change too, so the axes' changes needn't add up to the volume's.", "The remaining notes are on the crystal's structure and ground state.", "In our tests on thirteen oxides of pentavalent V, the gap in r²SCAN was from 13% narrower than the measured one to 30% wider, and more often wider."], "caution": "The crystal's structure or ground state is in some doubt; see the notes after the results.", "values": {"highest_mode_slope_cm-1_per_GPa": -3.3, "highest_mode_gruneisen_parameter": -0.06, "least_gruneisen_parameter_of_modes_from_50_cm-1": -0.8, "modes": [{"frequency_cm-1": 113, "symmetry": "Ag", "allowed_in": "Raman", "gruneisen_parameter": -0.4, "slope_cm-1_per_GPa": -2.5, "kinetic_energy_and_motion": "O 64%, V 36%"}, {"frequency_cm-1": 124, "symmetry": "Bu", "allowed_in": "infrared", "gruneisen_parameter": -0.8, "slope_cm-1_per_GPa": -5.5, "kinetic_energy_and_motion": "O 81%, Ca 16%"}, {"frequency_cm-1": 156, "symmetry": "Ag", "allowed_in": "Raman", "gruneisen_parameter": 3.3, "slope_cm-1_per_GPa": 26.6, "kinetic_energy_and_motion": "O 97%"}, {"frequency_cm-1": 253, "symmetry": "Ag", "allowed_in": "Raman", "gruneisen_parameter": 0.58, "slope_cm-1_per_GPa": 7.7, "kinetic_energy_and_motion": "O 61%, V 39%"}, {"frequency_cm-1": 318, "symmetry": "Ag", "allowed_in": "Raman", "gruneisen_parameter": 0.63, "slope_cm-1_per_GPa": 10.5, "kinetic_energy_and_motion": "O 70%, V 30%"}, {"frequency_cm-1": 438, "symmetry": "Ag", "allowed_in": "Raman", "gruneisen_parameter": 0.29, "slope_cm-1_per_GPa": 6.5, "kinetic_energy_and_motion": "O 59%, V 41%"}, {"frequency_cm-1": 553, "symmetry": "Ag", "allowed_in": "Raman", "gruneisen_parameter": 0.04, "slope_cm-1_per_GPa": 1.3, "kinetic_energy_and_motion": "O 100%"}, {"frequency_cm-1": 729, "symmetry": "Bg", "allowed_in": "Raman", "gruneisen_parameter": 0.18, "slope_cm-1_per_GPa": 6.7, "kinetic_energy_and_motion": "O 98%; stretches V–O"}, {"frequency_cm-1": 894, "symmetry": "Ag", "allowed_in": "Raman", "gruneisen_parameter": 0.19, "slope_cm-1_per_GPa": 9.1, "kinetic_energy_and_motion": "O 70%, V 30%; stretches V–O"}, {"frequency_cm-1": 1001, "symmetry": "Ag", "allowed_in": "Raman", "gruneisen_parameter": -0.06, "slope_cm-1_per_GPa": -3.3, "kinetic_energy_and_motion": "O 79%, V 21%; stretches V–O"}], "other_modes_as_cm-1_and_gruneisen_parameter": [[158, 0.4], [162, 0.5], [202, -0.18], [246, -0.21], [246, -0.41], [251, 1.11], [339, 0.49], [340, 0.62], [361, 0.52], [392, -0.05], [487, 0.28], [604, -0.02], [839, 0.06], [960, -0.1]], "bulk_modulus_GPa": 19, "percent_change_of_axes_for_1_percent_of_volume": {"a": 0.72, "b": 0.02, "c": 0.14}}, "measured": ["Measured: bulk modulus 49.1 GPa (powder, high-pressure synchrotron X-ray diffraction)."], "structure": {"cell": {"a": 10.114, "b": 3.636, "c": 7.132, "beta": 103.49}, "sites": [["Ca", "2a", 0, 0, 0], ["V", "4i", 0.2363, 0, 0.6712], ["O", "4i", 0.0903, 0, 0.7284], ["O", "4i", 0.246, 0, 0.3964], ["O", "4i", 0.3601, 0, 0.8739]], "relaxed_in": "r²SCAN", "starting_structure": "a calculated one from the Materials Project"}, "ground_state": {"method": "r²SCAN", "program": "dft", "energy_above_hull_meV_per_atom": 0, "magnetic_order": "none"}, "notes_on_the_results": {"notes": ["A separate calculation of its harmonic spectrum, by frozen waves, found no imaginary mode at its own wavevectors.", "The remaining notes are on the crystal's structure and ground state.", "Only estimates put some other structures of this formula higher, so one may still be lower. They rest partly on a stored DFT result in the DFT code's r²SCAN, and partly on a structure that a learned potential relaxed, and DFT didn't."]}, "run_times": {"this_property": ["r²SCAN relaxation in a fixed cell, 7 runs (9 atoms, 300 k-points): from 9 s (1 step) to 30 s (7 steps) on 16 vCPUs, summing to 2.1 min.", "r²SCAN DFPT Γ-point phonons with their ground state, 3 runs (9 atoms, 100 k-points): 71 s to 3.3 min each on 16 vCPUs (AMD EPYC), summing to 7.3 min.", "Together these used 2.5 vCPU-hours."]}}